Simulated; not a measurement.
{"formula": "BaRhInGe", "space_group": "P4/nmm", "property": "orbital make-up of the electronic states", "method": {"name": "r²SCAN, with Löwdin's projections of the states", "program": "our DFT code", "known_error": "In our tests on 61 crystals, our DFT code and VASP agreed within 0.05 eV on a centre and 1 point on a share nine times in ten, but another choice of orbitals often changes a share by 10 to 60% of itself, and typically moves a centre by 0.1 eV, or by 0.3 for an early metal's d and 0.7 for a metal's p."}, "notes": ["Our DFT code projects the states on free atoms' orbitals, made orthogonal by Löwdin's method, and our own script averages over energy, so counts and shares are approximate.", "A shell's centre is the mean energy of the middle 80% of its filled states, over all its element's atoms, and its marks are the means around their 10% and 90% points. Its count includes its share of the bonds, so a formally empty shell has one too.", "Energies are from the Fermi level, and states are counted down to −12 eV, or −17 for Ba 5p, In 5s, In 5p, Ge 4s and Ge 4p. A shell may have gaps between its marks, so its centre is a mean and needn't be a level. Weight in a distant band can pull a mark far out, and the centre too.", "Densities of states are of both spins, and are converged to about 5%, except beside narrow peaks and in dips. Those at the Fermi level are averaged over about 0.1 eV, so beside a steep edge they take in its tail.", "The rest of the states lies in shells that aren't named, such as most elements' outer s, or in no orbital, as between the atoms. Most metals' empty p shells aren't projected on, so their neighbours' counts and shares take in part of that weight.", "The empty d shell of Ba is projected on for the shares, and not for the counts.", "The d shell of Ba is wide enough to take in part of the neighbours' states, so its weight at the Fermi level can be too high.", "These states are calculated without spin–orbit coupling, which would split Ba 5p and In 5p."], "structure": {"origin_choice": 2, "cell": {"a": 4.203, "c": 12.403}, "sites": [["Ba", "2c", 0.25, 0.25, 0.2364], ["Rh", "2a", 0.75, 0.25, 0], ["In", "2b", 0.75, 0.25, 0.5], ["Ge", "2c", 0.25, 0.25, 0.8986]], "relaxed_in": "r²SCAN", "starting_structure": "a calculated one from the Alexandria database"}, "values": {"filled_shells": {"Ba 5p": {"electrons_per_atom": 6.0, "centre_eV": -14.12, "lower_mark_eV": -14.4, "upper_mark_eV": -13.8}, "Rh 4d": {"electrons_per_atom": 8.4, "centre_eV": -2.87, "lower_mark_eV": -4.8, "upper_mark_eV": -1.4}, "In 5s": {"electrons_per_atom": 1.3, "centre_eV": -5.19, "lower_mark_eV": -7.8, "upper_mark_eV": -1.8}, "In 5p": {"electrons_per_atom": 2.2, "centre_eV": -2.37, "lower_mark_eV": -6.9, "upper_mark_eV": -0.4}, "Ge 4s": {"electrons_per_atom": 1.6, "centre_eV": -8.85, "lower_mark_eV": -9.8, "upper_mark_eV": -4.1}, "Ge 4p": {"electrons_per_atom": 3.1, "centre_eV": -2.99, "lower_mark_eV": -5.1, "upper_mark_eV": -0.8}}, "states_at_the_fermi_level_per_eV_per_atom": 0.26, "mean_states_per_eV_per_atom_in_ranges_from_the_fermi_level": {"−1.5 to 0 eV": 0.49, "−0.3 to 0 eV": 0.27, "0 to 0.3 eV": 0.34, "0 to 1.5 eV": 0.68}, "shares_at_the_fermi_level_percent": {"In 5p": 41, "Ba 5d": 28, "Rh 4d": 12, "Ge 4p": 10, "In 5s": 5, "the rest": 4}, "states_at_the_fermi_level_per_eV_per_atom_of_its_element": {"Ba 5d": 0.29, "Rh 4d": 0.12, "In 5s": 0.05, "In 5p": 0.42, "Ge 4s": 0.005, "Ge 4p": 0.1}}, "ground_state": {"method": "r²SCAN", "program": "our DFT code", "energy_above_hull_meV_per_atom": 108, "magnetic_order": "none"}, "notes_on_the_results": {"notes": ["Within 1.5 eV of the Fermi level the density of states, per eV and atom and averaged over about 0.1 eV, is highest (1.04) at +0.65 eV. Within 1.5 eV of the Fermi level it is lowest (0.25) at −0.05 eV."]}, "run_times": {"this_property": ["Our DFT code, r²SCAN single point with density of states, 2 runs (8 atoms, 243 k-points, 1,536-point k-mesh for the density of states): 27 to 30 s each on 16 vCPUs (Intel Xeon).", "Of these, the runs added for the analysis of the shells (methods run: r²SCAN) used 8.0 vCPU-minutes.", "Of these, the runs added for the analysis of the Fermi level (methods run: r²SCAN) used 7.2 vCPU-minutes.", "A calculation may also rest on runs that weren't added for it."]}}